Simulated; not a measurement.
{"formula": "Co2Pt3", "space_group": "I4/mmm", "property": "Bader charges", "method": {"name": "r²SCAN, with Bader's analysis of the density", "program": "our DFT code", "known_error": "In our tests on over 100 crystals, our DFT code's and VASP's mean charges of an element differed by 0.01 e in the median, and by about 0.3 e at most, in perchlorates, where our DFT code's match a calculation with all the electrons."}, "notes": ["Sites are numbered by element in the order of the structure's list, and are given only where an element's atoms differ by 0.05 e or more.", "A Bader charge is not an oxidation state: in a salt it's usually smaller, and in an alloy it also counts how the atoms share the space.", "Our own script averages the atoms' charges, and gives any maximum of the density on a bond between two like atoms of a non-metal or metalloid to those atoms.", "Electrons between the atoms, as in an electride, count as an atom's unless the density has a maximum there.", "The values leave out spin–orbit coupling.", "The remaining notes are on the crystal's structure and ground state.", "r²SCAN puts the magnetic metals Cr, Fe and Co too low in energy beside many of their compounds, so one that has been made can seem unstable, most of all where that element is among its competing phases.", "r²SCAN can give a metal moments that are too large, or that the real one lacks, and can choose the wrong order."], "structure": {"cell": {"a": 2.699, "c": 18.881}, "sites": [["Co", "4e", 0, 0, 0.4016], ["Pt", "2a", 0, 0, 0], ["Pt", "4e", 0, 0, 0.1936]], "relaxed_in": "r²SCAN", "starting_structure": "a calculated one from the Alexandria database"}, "values": {"mean_charges_e": {"Co": 0.62, "Pt": -0.41}, "charges_of_unlike_sites_e": {"Pt1": -0.58, "Pt2": -0.32}, "mean_basin_volumes_Å3": {"Co": 9.8, "Pt": 16.4}}, "ground_state": {"method": "r²SCAN", "program": "our DFT code", "energy_above_hull_meV_per_atom": 1, "magnetic_order": "ferromagnetic"}, "run_times": {"this_property": ["Our DFT code, r²SCAN single point with Bader charges (5 atoms, 1,600 k-points, spin-polarised): 45 s on 4 vCPUs (AMD EPYC)."]}}